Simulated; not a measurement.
{"series": "Ions by the loss of H from GaHFₙ, in the gas", "what_changes": "the number of F ligands, n", "about": "These values are gathered from the members' own records, and the series may have further members that aren't given here. A pair of members is compared in the methods that have both. The methods disagree on it if two put it in opposite orders, each by more than any stated margin, and it's otherwise too close to tell if one is within that margin. Signs are counted likewise. A percentage is null where the mean size is within the margin. Agreement between methods doesn't show that they're right.", "quantities": [{"quantity": "the threshold at 0 K of dissociative attachment, with the electron on what is lost, in eV", "methods_and_checks": ["A threshold is the least energy that an electron has to bring for the parts at rest, with no barrier or resonance calculated, and a negative one means that the step gives out energy. Single points in PySCF, in a triple-zeta basis with diffuse functions (quadruple zeta for CCSD(T)), on ωB97X-D3(BJ) structures, with a shared spin–orbit shift and, unless the value is vertical, zero-point energy. A member may never have been made. Each ion has the lowest form that any start reached. Other isomers weren't searched for, and may lie lower. Thresholds of attachment aren't checked against measurements."], "members": [{"member": "e⁻ + GaH → Ga + H⁻", "ωB97M-V": 2.03, "PBE0-D3(BJ)": 2.1, "r²SCAN-D4": 2.06, "B2GP-PLYP-D3(BJ)": 2.21, "CCSD(T)": 2.08}, {"member": "e⁻ + GaHF → GaF + H⁻", "ωB97M-V": 0.02, "PBE0-D3(BJ)": 0.27, "r²SCAN-D4": 0.32, "B2GP-PLYP-D3(BJ)": 0.28, "CCSD(T)": 0.09}, {"member": "e⁻ + GaHF2 → GaF2 + H⁻", "ωB97M-V": 2.62, "PBE0-D3(BJ)": 2.66, "r²SCAN-D4": 2.6, "B2GP-PLYP-D3(BJ)": 2.82, "CCSD(T)": 2.74}], "agreement": {"margin": 0.05, "all methods": {"on_each_member's_sign": {"agree": 2, "disagree": 0, "too_close_to_tell": 1}, "on_each_pair's_order": {"agree": 3, "disagree": 0}}, "PBE0-D3(BJ) against ωB97M-V": {"on_each_member's_sign": {"agree": 2, "disagree": 0, "too_close_to_tell": 1}, "on_each_pair's_order": {"agree": 3, "disagree": 0}, "mean_difference": 0.12, "mean_absolute_difference_as_percent_of_the_mean_size": 7.7, "mean_absolute_difference_in_changes_between_members_as_percent_of_their_mean_size": 8.1}, "r²SCAN-D4 against ωB97M-V": {"on_each_member's_sign": {"agree": 2, "disagree": 0, "too_close_to_tell": 1}, "on_each_pair's_order": {"agree": 3, "disagree": 0}, "mean_difference": 0.103, "mean_absolute_difference_as_percent_of_the_mean_size": 7.5, "mean_absolute_difference_in_changes_between_members_as_percent_of_their_mean_size": 12.3}, "B2GP-PLYP-D3(BJ) against ωB97M-V": {"on_each_member's_sign": {"agree": 2, "disagree": 0, "too_close_to_tell": 1}, "on_each_pair's_order": {"agree": 3, "disagree": 0}, "mean_difference": 0.213, "mean_absolute_difference_as_percent_of_the_mean_size": 13.7, "mean_absolute_difference_in_changes_between_members_as_percent_of_their_mean_size": 3.1}, "CCSD(T) against ωB97M-V": {"on_each_member's_sign": {"agree": 2, "disagree": 0, "too_close_to_tell": 1}, "on_each_pair's_order": {"agree": 3, "disagree": 0}, "mean_difference": 0.08, "mean_absolute_difference_as_percent_of_the_mean_size": 5.1, "mean_absolute_difference_in_changes_between_members_as_percent_of_their_mean_size": 2.7}}}, {"quantity": "the threshold at 0 K of dissociative ionisation, in eV", "methods_and_checks": ["A threshold is the least energy that an electron has to bring for the parts at rest, with no barrier or resonance calculated, and a negative one means that the step gives out energy. Single points in PySCF, in a triple-zeta basis with diffuse functions (quadruple zeta for CCSD(T)), on ωB97X-D3(BJ) structures, with a shared spin–orbit shift and, unless the value is vertical, zero-point energy. A member may never have been made. Each ion has the lowest form that any start reached. Other isomers weren't searched for, and may lie lower. The check that follows covers only the members that are marked as within it. On 16 measured thresholds of dissociative ionisation (of halomethanes, three hydrides and three carbonyls), ωB97M-V is off by a mean of 0.25 eV (2.1%), which passes the limit of 3% that was set beforehand, as do its trends."], "members": [{"member": "e⁻ + GaH → Ga⁺ + H + 2 e⁻", "ωB97M-V": 8.71, "PBE0-D3(BJ)": 8.72, "r²SCAN-D4": 8.9, "B2GP-PLYP-D3(BJ)": 8.66, "CCSD(T)": 8.78}, {"member": "e⁻ + GaHF → GaF⁺ + H + 2 e⁻", "ωB97M-V": 11.4, "PBE0-D3(BJ)": 11.34, "r²SCAN-D4": 11.49, "B2GP-PLYP-D3(BJ)": 11.31, "CCSD(T)": 11.43}, {"member": "e⁻ + GaHF2 → GaF2⁺ + H + 2 e⁻", "ωB97M-V": 12.64, "PBE0-D3(BJ)": 12.55, "r²SCAN-D4": 12.66, "B2GP-PLYP-D3(BJ)": 12.57, "CCSD(T)": 12.69}], "agreement": {"margin": 0.05, "all methods": {"on_each_member's_sign": {"agree": 3, "disagree": 0}, "on_each_pair's_order": {"agree": 3, "disagree": 0}}, "PBE0-D3(BJ) against ωB97M-V": {"on_each_member's_sign": {"agree": 3, "disagree": 0}, "on_each_pair's_order": {"agree": 3, "disagree": 0}, "mean_difference": -0.0467, "mean_absolute_difference_as_percent_of_the_mean_size": 0.5, "mean_absolute_difference_in_changes_between_members_as_percent_of_their_mean_size": 2.5}, "r²SCAN-D4 against ωB97M-V": {"on_each_member's_sign": {"agree": 3, "disagree": 0}, "on_each_pair's_order": {"agree": 3, "disagree": 0}, "mean_difference": 0.1, "mean_absolute_difference_as_percent_of_the_mean_size": 0.9, "mean_absolute_difference_in_changes_between_members_as_percent_of_their_mean_size": 4.3}, "B2GP-PLYP-D3(BJ) against ωB97M-V": {"on_each_member's_sign": {"agree": 3, "disagree": 0}, "on_each_pair's_order": {"agree": 3, "disagree": 0}, "mean_difference": -0.07, "mean_absolute_difference_as_percent_of_the_mean_size": 0.6, "mean_absolute_difference_in_changes_between_members_as_percent_of_their_mean_size": 1.0}, "CCSD(T) against ωB97M-V": {"on_each_member's_sign": {"agree": 3, "disagree": 0}, "on_each_pair's_order": {"agree": 3, "disagree": 0}, "mean_difference": 0.05, "mean_absolute_difference_as_percent_of_the_mean_size": 0.5, "mean_absolute_difference_in_changes_between_members_as_percent_of_their_mean_size": 1.0}}}, {"quantity": "the threshold at 0 K of dissociative attachment, with the electron on what remains, in eV", "methods_and_checks": ["A threshold is the least energy that an electron has to bring for the parts at rest, with no barrier or resonance calculated, and a negative one means that the step gives out energy. Single points in PySCF, in a triple-zeta basis with diffuse functions (quadruple zeta for CCSD(T)), on ωB97X-D3(BJ) structures, with a shared spin–orbit shift and, unless the value is vertical, zero-point energy. A member may never have been made. Each ion has the lowest form that any start reached. Other isomers weren't searched for, and may lie lower. Thresholds of attachment aren't checked against measurements."], "members": [{"member": "e⁻ + GaH → Ga⁻ + H", "note": "One determinant may give only part of the spin–orbit lowering of the free Ga⁻, so thresholds that produce it may be too high.", "ωB97M-V": 2.62, "PBE0-D3(BJ)": 2.35, "r²SCAN-D4": 2.32, "B2GP-PLYP-D3(BJ)": 2.54, "CCSD(T)": 2.55}, {"member": "e⁻ + GaHF2 → GaF2⁻ + H", "ωB97M-V": 0.45, "PBE0-D3(BJ)": 0.46, "r²SCAN-D4": 0.51, "B2GP-PLYP-D3(BJ)": 0.5, "CCSD(T)": 0.56}], "agreement": {"margin": 0.05, "all methods": {"on_each_member's_sign": {"agree": 2, "disagree": 0}, "on_each_pair's_order": {"agree": 1, "disagree": 0}}, "PBE0-D3(BJ) against ωB97M-V": {"on_each_member's_sign": {"agree": 2, "disagree": 0}, "on_each_pair's_order": {"agree": 1, "disagree": 0}, "mean_difference": -0.13, "mean_absolute_difference_as_percent_of_the_mean_size": 9.1, "mean_absolute_difference_in_changes_between_members_as_percent_of_their_mean_size": 12.9}, "r²SCAN-D4 against ωB97M-V": {"on_each_member's_sign": {"agree": 2, "disagree": 0}, "on_each_pair's_order": {"agree": 1, "disagree": 0}, "mean_difference": -0.12, "mean_absolute_difference_as_percent_of_the_mean_size": 11.7, "mean_absolute_difference_in_changes_between_members_as_percent_of_their_mean_size": 16.6}, "B2GP-PLYP-D3(BJ) against ωB97M-V": {"on_each_member's_sign": {"agree": 2, "disagree": 0}, "on_each_pair's_order": {"agree": 1, "disagree": 0}, "mean_difference": -0.015, "mean_absolute_difference_as_percent_of_the_mean_size": 4.2, "mean_absolute_difference_in_changes_between_members_as_percent_of_their_mean_size": 6.0}, "CCSD(T) against ωB97M-V": {"on_each_member's_sign": {"agree": 2, "disagree": 0}, "on_each_pair's_order": {"agree": 1, "disagree": 0}, "mean_difference": 0.02, "mean_absolute_difference_as_percent_of_the_mean_size": 5.9, "mean_absolute_difference_in_changes_between_members_as_percent_of_their_mean_size": 8.3}}}]}